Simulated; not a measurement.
{"formula": "FeAsP", "space_group": "Pmn2_1", "property": "band gap", "method": {"name": "HSE06, without phonons or spin–orbit coupling, but for the values that name the coupling", "program": "dft", "known_error": "In our tests on eight compounds of Cr, Fe, Co or Ni without moments, HSE06's gap was always wider than the measured one, by 0.5 to 2.3 eV, about as much as it lay above plain r²SCAN's."}, "notes": ["If this gap lies between the filled and the empty d levels of Fe, HSE06 may overstate it, since in pyrite it sets such levels over 1 eV farther apart than GW does (Zhang and Jiang, 2021, Front. Chem. 9, 747972).", "HSE06's band edges were sought on its k-mesh, at points where the ground state's bands lie at or near their edges, and where its own levels pointed to a narrower gap. So a place that symmetry doesn't fix is usually taken from those bands, and is only rough.", "Coordinates of k are in the reciprocal axes of the conventional cell.", "The remaining notes are on the crystal's structure and ground state.", "r²SCAN puts the magnetic metals Cr, Fe and Co too low in energy beside many of their compounds, so one that has been made can seem unstable, most of all where that element is among its competing phases."], "structure": {"cell": {"a": 2.797, "b": 5.095, "c": 5.797}, "sites": [["Fe", "2a", 0, 0.2327, 0], ["As", "2a", 0, 0.4207, 0.3725], ["P", "2a", 0, 0.0697, 0.6404]], "relaxed_in": "r²SCAN", "starting_structure": "a calculated one from the Alexandria database"}, "values": {"band_gap_eV": 1.41, "gap_type": "indirect", "valence_top_at": "zone-boundary point k = (0.5, 0.5, 0.5)", "conduction_bottom_at": "near k = (0.28, 0, 0)", "least_direct_gap_eV": 1.89, "least_direct_gap_at": "near k = (0.3, 0.1, 0.4)", "band_gap_with_spin_orbit_eV": 1.39}, "ground_state": {"method": "r²SCAN", "program": "dft", "energy_above_hull_meV_per_atom": 31, "band_gap_eV": 0.58, "magnetic_order": "none"}, "notes_on_the_results": {"notes": ["The gap with spin–orbit coupling is HSE06's, less the 0.02 eV that the coupling takes from the gap in r²SCAN on this structure."]}, "run_times": {"this_property": ["HSE06 single point with band energies (6 atoms, 250 k-points, bands at 12 k-points): 19 s on 16 vCPUs (AMD EPYC).", "r²SCAN+SOC single point with band energies (6 atoms, 168 k-points, with a search for the band edges over many further k-points): 15 s on 16 vCPUs (AMD EPYC).", "Together these used 9.1 vCPU-minutes.", "Of these, the runs added for a study of the band edges with spin–orbit coupling (methods run: r²SCAN+SOC) used 4.0 vCPU-minutes.", "A calculation may also rest on runs that weren't added for it."]}}